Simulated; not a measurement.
{"formula": "Ba2SrO3", "space_group": "Fddd", "property": "lattice thermal conductivity", "of": {"temperature_K": 600}, "method": {"name": "the phonons' Boltzmann equation with three-phonon, four-phonon and isotope scattering, and wave-like tunnelling between branches, on forces from r²SCAN", "program": "The DFT code, phono3py 4.13 and FourPhonon 1.3, with our own scripts for the force constants", "known_error": "In our tests near 300 K, some in PBEsol, crystals that were too anharmonic for this method or had imaginary modes came out at 0.3 to 4 times the measured value."}, "notes": ["Ba and Sr are ordered here on sites with like surroundings, over which a real sample may mix them at random. The conductivity is the ordered model's. Scattering by disorder is left out, so the disordered alloy's may be several times lower, above all where it mixes unlike masses.", "An element's sites are numbered in the order in which the structure lists them.", "Wavevectors q are in the reciprocal axes of the conventional cell.", "The remaining notes are on the crystal's structure and ground state.", "The gap in r²SCAN is typically 20 to 30% too narrow, by our tests."], "caution": "Some of these results are doubtful; see the notes after them.", "structure": {"origin_choice": 2, "cell": {"a": 7.67, "b": 10.831, "c": 22.971}, "sites": [["Ba", "16g", 0.125, 0.125, 0.0405], ["Ba", "16g", 0.125, 0.125, 0.3771], ["Sr", "16g", 0.125, 0.125, 0.5422], ["O", "16e", 0.3887, 0.125, 0.125], ["O", "32h", 0.1187, 0.3687, 0.7116]], "relaxed_in": "r²SCAN", "starting_structure": "a calculated one from the Alexandria database"}, "values": {"conductivity_W_per_m_K": null}, "ground_state": {"method": "r²SCAN", "program": "dft", "energy_above_hull_meV_per_atom": 19, "magnetic_order": "none"}, "notes_on_the_results": {"notes": ["The conductivity isn't settled, since at 600 K the calculated widths of its phonons are on average 15.9% of their frequencies, counting none as over 100%, and we trust this perturbation theory only up to 8%. The fitted force constants give no imaginary phonon.", "The solution itself came to 1.30 W/(m K), as a mean over directions. That and the figures below may be far off, and count as no values. In our tests, crystals that were too anharmonic mostly came out at 0.4 to 0.9 times their measured conductivities, but CuI at 4 times. The force constants were fitted to the forces in 58 randomly displaced supercells, with Born charges found by perturbation theory with r²SCAN.", "By direction, the solution came to 1.30 W/(m K) along a, 1.34 along b and 1.27 along c.", "The heat capacity is 2.04 MJ/(m³ K). In displacements as large as classical thermal motion's, the cubic forces are 25% of the harmonic ones. The strongest bonds set that figure, which says little of a loosely held atom. Over all the modes, most of which carry little heat, the phonons' widths are on average 15.9% of their frequencies. Four-phonon collisions make 24% of the scattering of those that carry the heat.", "Half of the heat is carried by phonons below 41 cm⁻¹, and nine tenths below 279, in a spectrum that reaches 436. Half is carried by free paths of over 11 nm, in modes that hold 0.45% of the heat capacity. Half is carried by phonons that are faster than 2.4 km/s, and half by those that live longer than 4.2 ps. These medians follow whichever modes still carry the heat, so more scattering can raise them.", "By frequency, in steps of 50 cm⁻¹ from zero, the shares of the heat are 59, 20, 6, 2, 1, 3 and 4%, with 4% above 350. By branch, counted from the lowest at each wavevector, the first 6 carry 28, 20, 16, 4, 3 and 1%, and the other 66 together 29%.", "These are the 8 modes with the largest shares of the heat on this mesh of 300 wavevectors, each with its number of equivalent wavevectors, its frequency, speed and lifetime, and their joint share: branch 1 at q = (0, 0, 1/3), ×2, 12 cm⁻¹, 2.5 km/s, 110 ps, 6.6%; branch 2 at q = (0, 1/5, 0), ×2, 16 cm⁻¹, 2.5 km/s, 65 ps, 5.2%; branch 1 at q = (0, 1/5, 0), ×2, 15 cm⁻¹, 2.5 km/s, 57 ps, 4.4%; branch 1 at q = (1/5, 0, 1/3), ×4, 25 cm⁻¹, 2.4 km/s, 20 ps, 3.4%; branch 3 at q = (0, 0, 1/3), ×2, 23 cm⁻¹, 4.8 km/s, 14 ps, 2.9%; branch 1 at q = (1/5, 0, 0), ×2, 22 cm⁻¹, 2.5 km/s, 24 ps, 2.8%; branch 3 at q = (0, 1/5, 1/3), ×4, 37 cm⁻¹, 4.7 km/s, 5.8 ps, 2.7%; branch 3 at q = (1/5, 1/5, 0), ×4, 50 cm⁻¹, 4.5 km/s, 4.2 ps, 2.4%. The modes nearest Γ also stand for the longer waves that the mesh misses, so their shares, and those of the lowest frequencies, depend on the mesh. The four-phonon rates are sampled at random, so the lifetime and share of a mode that is scattered mostly that way can be far off.", "It would be 20% higher without four-phonon scattering, the same with one isotope of each element, and 2% higher by relaxation times. Tunnelling between modes gives 44% of it, or 0.57 W/(m K), which is left out of the shares of the heat above. Our own correction for the longest sound waves, which phono3py's mesh samples poorly, gives 8% of the conductivity. In grains of 100 nm, whose walls scatter every phonon, it is 1.13 W/(m K), or 87% as much. Of the heat in those grains, tunnelling aside, half is carried below 50 cm⁻¹ and nine tenths below 307, and the lowest three branches carry 54%. With the bulk crystal's tunnelling, the conductivity within such a grain is 1.19 W/(m K) along a, 1.14 along b and 1.08 along c. Tunnelling isn't calculated again for the mean values without four-phonon scattering, with one isotope of each element and in grains, but is held at 0.57 W/(m K).", "By the fitted force constants, the lowest optical mode at Γ is 51 cm⁻¹, moving the atoms mostly along a, with 95% of its kinetic energy on Ba (82% on Ba2 and 13% on Ba1); and the lowest mode of the waves that double the cell, at the zone-boundary point q = (0, 0, 1), is 35 cm⁻¹, moving the atoms mostly along a, with 77% of its kinetic energy on Ba (43% on Ba2 and 34% on Ba1) and 18% on Sr. Under 40 cm⁻¹ the fit can be off by tens of cm⁻¹, and can hide a weak instability.", "At 600 K its phonons are strongly damped. Heat then also shifts their frequencies, which is left out, and can change the value by a third or more. This cell is nearly made up of copies of a smaller one, whose branches it folds together, so tunnelling's share isn't settled. In our test, on structures that a learned potential relaxed and with its forces, practically pure MgO, Si and AlN in cells of 16 to 64 atoms got 11 to 25% less conductivity than in their own cells, and up to 22% of it counted as tunnelling, against under 1%.", "A separate calculation of its harmonic spectrum, by frozen waves, found no imaginary mode at its own wavevectors."]}, "run_times": {"this_property": ["Drawing of randomly displaced supercells: 2 s on 4 vCPUs (Intel Xeon).", "r²SCAN single point, 50 runs: from 10 s (120 atoms, 1 k-point) to 36 s (120 atoms, 4 k-points) on 16 vCPUs (AMD EPYC), summing to 14 min.", "r²SCAN single point, 12 runs (72 atoms, 2 k-points): 19 to 31 s each on 4 vCPUs (AMD EPYC), summing to 5.4 min.", "r²SCAN DFPT permittivity and Born charges with their ground state (24 atoms, 32 k-points, further k-points of its own for the field's response): 42 s on 16 vCPUs (AMD EPYC).", "phono3py and FourPhonon, phonon Boltzmann transport with three-phonon scattering and randomly sampled four-phonon processes, after a fit of force constants to given forces (24 atoms, 300 three-phonon q-points): 7.3 min on 16 vCPUs (AMD EPYC).", "Together these used 6.1 vCPU-hours."]}}